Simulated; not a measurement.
{"formula": "Li", "space_group": "Im-3m", "property": "relaxed structure and ground state", "method": {"name": "RPBE", "program": "dft", "in_general": "The crystal is relaxed with density functional theory in a plane-wave PAW code, using RPBE, a GGA functional, with spin. DFT starts from a learned potential's guess (PET-MAD or PET-OMat) where that lies near the starting structure, and from the starting structure too where the guess goes far. A few collinear magnetic orders are tried wherever a moment survives, and the relaxation keeps the starting symmetry unless such an order lowers it. All this is at 0 K, for perfectly ordered crystals, without zero-point energy, spin–orbit coupling, a Hubbard U or long-range dispersion forces."}, "values": {"volume_Å3_per_atom": 21.07, "density_g_per_cm3": 0.55, "formation_energy_eV_per_atom": 0.0, "band_gap_eV": 0.0, "magnetic_order": "none"}, "structure": {"cell": {"a": 3.48}, "sites": [["Li", "2a", 0, 0, 0]], "relaxed_in": "RPBE", "starting_structure": "a measured one from the Crystallography Open Database", "before_relaxation": {"space_group": "Im-3m", "cell": {"a": 3.509}, "sites": [["Li", "2a", 0, 0, 0]]}}, "measured": ["Measured at 293 K: a = 3.509 Å (Covington and Montgomery, The Journal of Chemical Physics, 1957; COD 9012448). The relaxed volume is 2.5% smaller."], "notes_on_the_results": {"notes": ["Relaxed Li: space group Im-3m, 1 atom in the primitive cell, 21.07 Å³ per atom, 0.55 g/cm³", "Neighbours: Li has 8 Li at 3.01 Å [cube].", "Formation energy: 0.000 eV per atom, from bcc Li (space group Im-3m).", "Magnetism: no moments survive from a start with parallel spins.", "Band gap (RPBE): none, so it is a metal. The density of states at the Fermi level, averaged over about 0.1 eV, is 0.47 per eV per atom."]}, "run_times": {"this_calculation": ["RPBE single point (1 atom, 8×8×8 k-mesh, spin-polarised): 1 s on 4 vCPUs (AMD EPYC).", "RPBE relaxation, 2 runs (1 atom): 1 s (16×16×16 k-mesh, 5 steps) and 1 s (22×22×22 k-mesh, 2 steps) on 4 vCPUs (AMD EPYC).", "RPBE single point with band energies (1 atom, 13×13×13 k-mesh, bands at 331 k-points): 1 s on 4 vCPUs (AMD EPYC).", "Together these used 16 vCPU-seconds."]}}